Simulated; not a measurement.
{"formula": "GeSi", "crystal": "ordered SiGe", "space_group": "F-43m", "property": "how much a point defect lowers the lattice thermal conductivity", "of": {"defect": "Y on Ge's site", "site": "4a (0, 0, 0)", "charge": 0, "unpaired_electrons": 1, "masses_amu": {"Y": 88.9, "Ge": 72.6}, "1e20_per_cm3_as_percent_of_the_atoms": 0.21}, "method": {"programs": "VASP 6.6.1, with our own scripts for the relaxations and force constants", "steps": ["The defect's spin and starting structure were taken from a separate search of ours in VASP, among several structures.", "The aim was to relax it in r²SCAN in supercells of 64 and 216 sites, and in HSE06 and PBEsol in 64, and to take its force constants from moving the nearby atoms by ±0.02 Å, for its scattering of phonons. The runs have a cutoff of 420 eV and one k-point, away from Γ, but for r²SCAN's relaxation in the small supercell, which has 4 symmetric ones."], "sites_in_the_supercells": {"small": 64, "large": 216}}, "no_result": "Its force constants in r²SCAN, in the small supercell, leave one distortion unstable, but relaxing along that gained under 1 meV. So either its well is too flat for these force constants to resolve, or the single k-point has softened it, and no harmonic scattering rates can be given.", "structure": {"host": {"cell_in_Å": {"r²SCAN": {"a": 5.553}, "HSE06": {"a": 5.546}, "PBEsol": {"a": 5.56}}, "sites_in_r²SCAN": [["Ge", "4a", 0.0, 0.0, 0.0], ["Si", "4c", 0.25, 0.25, 0.25]], "starting_structure": "a calculated one from the Materials Project"}}, "run_times": ["r²SCAN relaxation in VASP, 2 runs (64 atoms): 1,127 to 1,547 s each on 32 vCPUs (Intel Xeon).", "r²SCAN relaxation in VASP, 2 runs (64 atoms): 204 to 256 s each on 16 vCPUs (AMD EPYC, Intel Xeon).", "r²SCAN force constants in VASP, 3 runs (64 atoms): 893 to 3,790 s each on 16 vCPUs (Intel Xeon).", "the change in the force constants, and the supercell's stability: 1 s on 4 vCPUs (AMD EPYC)."]}